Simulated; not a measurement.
{"formula": "C32H28F6N8O4Zn", "space_group": "P-1", "property": "point defect", "of": {"defect": "F vacancy", "site": ["F", "2i", 0.4954, 0.999, 0.662]}, "method": {"name": "r²SCAN+rVV10 supercell at one k-point, searched from several starting structures in PBEsol, corrected for its size, and set against HSE06's band edges", "program": "VASP 6.6.1, with our DFT code for the band edges and the permittivity, and pydefect 0.10.1 for the correction", "known_error": "Seven anion vacancies' levels were 0.6 eV from measured ones on average; formation energies were 0.5 eV off for Schottky and Frenkel pairs, nearly all in halides, and a like calculation of neutral oxygen vacancies was 0.8 eV off."}, "notes": ["The remaining notes are on the crystal's structure and ground state.", "The gap in r²SCAN+rVV10 is typically 20 to 30% too narrow, by our tests."], "caution": "Some of these results are doubtful; see the notes after them.", "values": {"host_band_gap_eV": 5.27, "stable_charges": [1, 0, -1], "transition_levels": [{"charges": "+1/0", "above_valence_band_eV": 0.93, "below_conduction_band_eV": 4.34}, {"charges": "0/-1", "above_valence_band_eV": 3.76, "below_conduction_band_eV": 1.51}], "formation_energy_with_fermi_level_at_valence_band_top_eV": {"+1": -0.24, "0": 0.69, "-1": 4.45}, "formation_energy_with_fermi_level_in_mid_gap_eV": 0.69, "growth_for_these_energies": {"chemical_potentials_from_elements_at_0_K_eV": {"F": -3.62}, "in_equilibrium_with": ["the phases into which the crystal would decompose, in its place", "elemental C", "solid C₃H₆N₆", "solid ZnCO₃ from the Materials Project", "solid NH₄CH₂O₂N from the Materials Project", "solid NH₄F from our own calculations", "solid ZnO from the Materials Project"]}, "opposite_growth": {"chemical_potentials_from_elements_at_0_K_eV": {"F": -3.47}, "in_equilibrium_with": ["the phases into which the crystal would decompose, in its place", "elemental C", "solid C₃H₆N₆", "solid NH₄F from our own calculations"], "adds_to_formation_energy_eV": 0.16}, "unpaired_electrons": {"+1": 0, "0": 1, "-1": 0}, "capture_of_a_carrier": {"charge_before": -1, "captures": "hole", "zero_phonon_line_eV": 3.76, "relaxation_energy_eV": 1.04, "mean_phonon_energy_meV": 123, "huang_rhys_factor": null, "classical_barrier_to_nonradiative_capture_eV": 1.79, "emission_peak_if_radiative_eV": 2.73, "emission_width_at_300_K_eV": 0.85}}, "structure": {"cell": {"a": 8.549, "b": 9.189, "c": 11.257, "alpha": 83.12, "beta": 69.02, "gamma": 68.01}, "sites": [["Zn", "1a", 0, 0, 0], ["C", "2i", 0.0108, 0.3094, 0.3957], ["C", "2i", 0.018, 0.184, 0.2063], ["C", "2i", 0.0958, 0.6302, 0.0623], ["C", "2i", 0.1036, 0.9067, 0.608], ["C", "2i", 0.1063, 0.9844, 0.703], ["C", "2i", 0.1611, 0.5715, 0.5238], ["C", "2i", 0.2204, 0.5133, 0.103], ["C", "2i", 0.2278, 0.5923, 0.3933], ["C", "2i", 0.2574, 0.4424, 0.58], ["C", "2i", 0.2694, 0.7339, 0.0894], ["C", "2i", 0.3583, 0.0917, 0.8795], ["C", "2i", 0.3898, 0.4853, 0.3182], ["C", "2i", 0.4188, 0.3354, 0.5053], ["C", "2i", 0.4676, 0.5081, 0.1774], ["C", "2i", 0.4843, 0.3565, 0.3749], ["C", "2i", 0.4674, 0.9915, 0.2329], ["O", "2i", 0.2606, 0.0107, 0.9149], ["O", "2i", 0.3383, 0.2202, 0.9177], ["N", "2i", 0.0232, 0.8004, 0.6673], ["N", "2i", 0.0306, 0.9262, 0.8184], ["N", "2i", 0.1283, 0.7673, 0.0537], ["N", "2i", 0.3292, 0.5814, 0.12], ["H", "2i", -0.0159, 0.6263, 0.0408], ["H", "2i", 0.0897, 0.3663, 0.3213], ["H", "2i", 0.0926, 0.2423, 0.4532], ["H", "2i", 0.0885, 0.2484, 0.1352], ["H", "2i", 0.1535, 0.914, 0.5058], ["H", "2i", 0.1597, 0.0755, 0.6963], ["H", "2i", 0.1518, 0.6929, 0.35], ["H", "2i", 0.2058, 0.4259, 0.682], ["H", "2i", 0.2498, 0.3889, 0.1131], ["H", "2i", 0.3329, 0.814, 0.0929], ["H", "2i", 0.3913, 0.7288, 0.6836], ["H", "2i", 0.444, 0.6053, 0.8694], ["H", "2i", 0.4936, 0.2346, 0.5482], ["H", "2i", 0.4539, 0.4159, 0.8416], ["F", "2i", 0.3475, 0.9185, 0.2678], ["F", "2i", 0.3829, 0.1398, 0.2031], ["F", "2i", 0.4954, 0.999, 0.662]], "relaxed_in": "r²SCAN+rVV10", "starting_structure": "a measured one from the Crystallography Open Database"}, "ground_state": {"method": "r²SCAN+rVV10", "program": "our DFT code", "energy_above_hull_meV_per_atom": 280, "magnetic_order": "none"}, "notes_on_the_results": {"notes": ["Charges from +3 to −1 were calculated, in a supercell of 79 atoms whose images lie 8.5 Å apart. There, at one mean-value k-point, away from Γ, VASP relaxed eleven defect structures with PBEsol, and then, with r²SCAN+rVV10, the best at each charge that the defect held. A relaxation stops, often at its first step in the second functional, once it is predicted to gain under 4 meV more in the first or 8 meV in the second, and that gain is counted. One that runs out of steps may have up to 50 meV left. The size correction (after Kumagai and Oba) uses a static permittivity of 3.3 to 3.6 by axis. Of three sites it is on the one that is lowest at a charge of +1, by 0.06 and 0.13 eV in PBEsol. Its other charges were started only there, and on another site its levels may differ.", "Aligned by the mean electrostatic potential, HSE06's valence-band top lies 0.45 eV below r²SCAN+rVV10's, and its conduction-band bottom 0.44 eV above r²SCAN+rVV10's, whose gap is 4.39 eV with the supercell's settings. Unless it is said below, a deep level stays put while those edges move, so its depth changes by that edge's shift.", "At a charge of +1, one F atom nearby moves 1.5 Å, to lie between two empty sites, and then has 1 C at 1.33 Å, and one C and one O have formed a bond of 1.46 Å. At a charge of 0, with one unpaired electron and 63% of the atoms' spin on one C, its nearest C (at first 1.35 Å away) moves about 0.05 Å inwards. At a charge of −1, its nearest C (at first 1.35 Å away) moves about 0.15 Å inwards.", "By these energies the crystal can't form from F₂, H₂, N₂ and O₂ at 1000 K and 1 bar (−1.09 eV for F, −0.71 eV for H, −1.03 eV for N and −1.10 eV for O), so, of the growths that its competing phases allow, the one that needs the least of those gases is taken, whether or not it is the best. These energies put the crystal 280 meV per atom above its competing phases of other formulas, so it is taken as level with them, which narrows the chemical potentials' range or fixes them.", "At a charge of −1 the defect can capture a hole from the valence-band top, which frees 3.76 eV. The atoms then move, by 2.9 amu^½ Å in mass-weighted distance, and give 1.04 eV to phonons, so the emission peaks at 2.73 eV. Of that relaxation, 0.21 eV is the correction for the cell's size, mostly for the ions' polarisation beyond it. The motion and its forces are only those within the cell. By the forces that set off that motion, the phonons' mean energy is 123 meV, and so the Huang–Rhys factor is 8.5. That makes the band 0.84 eV wide at half its height in the cold, and 0.85 eV at 300 K. The two states' parabolas cross 1.8 eV up, which is the classical barrier to capture without light. Any error in HSE06's gap passes into these energies. Stiff modes rule the phonons' mean energy, and far softer ones the atoms' motion, so that Huang–Rhys factor can't be trusted. The hole is taken from its band's edge, though by this method it first traps itself in this crystal, by 0.46 eV, which would lower the zero-phonon line by as much. In our tests in GaN, this method's emission peaks were 0.15 to 0.9 eV too low.", "With the Fermi level less than 0.24 eV above the valence-band top, or less than 0.82 eV below the conduction-band bottom, its energy is below zero, so it would form until it had pushed the Fermi level back. No growth is in equilibrium with so unstable a crystal. Its own atoms' chemical potentials are on average 0.28 eV higher than those that are used, and one element's may be many times that, which would shift the formation energies, but not the levels.", "Only the nearest neighbours are listed, so longer bonds may be left out. HSE06 often makes so wide a gap too narrow, by a few tenths of an eV or, in the widest, by over 2 eV, so levels may lie further from one edge or both than is given, and one just inside the true gap may be missed. The edges' error also passes into the formation energies of charged states, and of those with a shallow or localised carrier."]}, "run_times": {"this_property": ["Our DFT code, r²SCAN single point, 2 runs (79 atoms): 7 s (18 k-points) and 25 s (60 k-points) on 16 vCPUs (AMD EPYC).", "Our DFT code, r²SCAN single point with band energies, 4 runs (79 atoms): from 15 s (18 k-points, bands at 15 k-points) to 44 s (36 k-points, bands at 4 k-points) on 16 vCPUs, summing to 2.2 min.", "Our DFT code, HSE06 single point with band energies (79 atoms, 12 k-points, bands at 2 k-points): 5.1 min on 32 vCPUs (Intel Xeon).", "Our DFT code, r²SCAN DFPT Γ-point phonons, permittivity and Born charges with their ground state (79 atoms, 18 k-points, further k-points of its own for the field's response): 3.1 min on 16 vCPUs (AMD EPYC).", "pydefect, finite-size charge corrections, 11 runs: 2 to 3 s each on 4 vCPUs (AMD EPYC), summing to 28 s.", "Its runs, timed or not, include those on the perfect crystal, and any on an element, but not those behind its hull of competing phases."]}}